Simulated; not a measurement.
{"material": "PtTe₂ on AlN(0001)", "family": "contacts to nitride semiconductors", "design": {"semiconductor": "AlN", "face": "(0001)", "contact": "PtTe2"}, "name": "PtTe₂ on AlN(0001)", "semiconductor": "AlN", "semiconductor_face": "(0001)", "contact": "PtTe2", "contact_structure": "relaxed from COD 1537197", "contact_space_group": "P-3m1", "spin": "none, so any magnetic order is left out", "terminating_element": null, "segregated_element": null, "method": "Periodic cells of alternating semiconductor and contact, each with two interfaces and its own orientation of the contact, which takes the strain. The learned potential PET-MAD chose each cell's endings and arrangement. Our DFT code then relaxed all but the semiconductor's middle in r²SCAN (PAW, 480 eV). A barrier joins r²SCAN's Fermi level to the bulk's HSE06 band edges through the electrostatic potential in that middle, with spin–orbit coupling in the valence edge. It is the named face's, and the interface energy is the mean of that face's and the opposite one's. The interface energy is against the bulk semiconductor and the strained contact, whose strain energy is the learned potential's, at the chemical potentials given, which are in the middle of any range that is left free, and against the pure element for any added atoms. That with no reservoir has each cell at the potentials that favour it least, of those that the two crystals allow. A relaxation has settled once its forces are under 0.12 eV/Å and the next step promises under 0.03 eV, or once they are under 0.35 eV/Å and two steps have gained under 0.03 eV.", "check_against_measurements": {"summary": "This method failed its comparison with measurements on such contacts. Against published electron barriers of 13 contacts on GaN and AlN, it was 1.16 eV off (root mean square), though studies of n-type and p-type layers differ by more than that among themselves. Within one study, the difference between two contacts was 1.00 eV off, which is worse than the 0.42 eV of predicting none. AlGaN₂, BN, most compounds and interface energies are unchecked. That comparison came before the search was made to favour stoichiometric faces, and a rerun of most of its cases was still worse than predicting none. The calculated gaps of GaN and AlN are 3.15 and 5.61 eV, against a measured 3.43 (Liu et al., MRS Proceedings) and 6.02 (Physical Review B 82, 075208, 2010). So these values are this method's, and aren't known to be a real contact's.", "properties": {}}, "notes": ["with one cell, the barrier is that of the arrangement found, and another search could give a different one", "on this polar face the barrier is rough, as the potential's slope in the semiconductor's middle is followed in a straight line to the face", "every interface is clean and at 0 K; the search lets the outer 3 to 4 Å of each crystal mix, which for a reactive metal can take up most or all of the contact, as that may be only 11 Å thick", "the search is short and can miss the lowest arrangement, and the barriers have no image lowering or band bending", "the k-mesh is shifted to leave out the zone's centre, so states at a band's very edge aren't sampled; a negative barrier means that the Fermi level lies in the band, and its size is rough", "VASP supplied the band edges' small steps from the k-mesh to the true extrema, and the spin–orbit shift", "in choosing the cells, any more or less N than a stoichiometric face has was priced at whichever end of the semiconductor's range of chemical potentials favours it least", "the search could add or remove outer atoms, so the element that meets the contact needn't be the one that usually ends this face"], "electron_barrier_eV": 1.42, "hole_barrier_eV": 4.19, "hse06_band_gap_eV": 5.61, "interface_energy_J_per_m2": 1.96, "interface_energy_with_no_reservoir_J_per_m2": 1.96, "values_are": "means over the cells", "cells_without_a_result": 0, "barrier_standard_error_eV": 0.27, "barrier_standard_error_is": "from the 0.27 eV by which such a contact's cells usually scatter", "chemical_potentials_against_the_elements_eV": {"Al": -1.63, "N": -1.63, "Pt": -0.64, "Te": -0.32}, "cells": [{"contact_face": "(0001)", "contact_strains_percent": [1.5, 1.5], "area_angstrom2": 58.5, "formula": "Al63N63Pt12Te24", "electron_barrier_eV": 1.42, "hole_barrier_eV": 4.19, "interface_energy_J_per_m2": 1.96, "rough_electron_barrier_at_the_opposite_face_eV": 3.04, "k_mesh": [4, 4, 1], "largest_force_eV_per_angstrom": 0.096, "relaxation_settled": true, "thickest_mixed_layer_angstrom": 0.0, "contact_atoms": 36, "contact_atoms_over_3.6_angstrom_from_the_semiconductors": 24, "structure_from_the_learned_potential": {"lattice_angstrom": [[-1.553, 8.069, 0.0], [-6.212, -5.38, 0.0], [0.07, 3.383, 39.736]], "species": ["Pt", "Pt", "Te", "Te", "Te", "Te", "N", "N", "N", "N", "N", "N", "N", "Al", "Al", "Al", "Al", "Al", "Al", "Al", "N", "N", "N", "N", "N", "N", "N", "Al", "Al", "Al", "Al", "Al", "Al", "Al", "N", "N", "N", "N", "N", "N", "N", "Al", "Al", "Al", "Al", "Al", "Al", "Al", "N", "N", "N", "N", "N", "N", "N", "Al", "Al", "Al", "Al", "Al", "Al", "Al", "N", "N", "N", "N", "N", "N", "N", "Al", "Al", "Al", "Al", "Al", "Al", "Al", "N", "N", "N", "N", "N", "N", "N", "Al", "Al", "Al", "Al", "Al", "Al", "Al", "N", "N", "N", "N", "N", "N", "N", "Al", "Al", "Al", "Al", "Al", "Al", "Al", "N", "N", "N", "N", "N", "N", "N", "Al", "Al", "Al", "Al", "Al", "Al", "Al", "N", "N", "N", "N", "N", "N", "N", "Al", "Al", "Al", "Al", "Al", "Al", "Al", "Pt", "Pt", "Te", "Te", "Te", "Te", "Te", "Te", "Te", "Te", "Pt", "Pt", "Pt", "Pt", "Te", "Te", "Te", "Te", "Te", "Te", "Te", "Te", "Pt", "Pt", "Pt", "Pt", "Te", "Te", "Te", "Te"], "cartesian_positions_angstrom": [[-6.764, -0.07, -12.427], [-4.088, 2.788, -12.434], [-6.889, 2.615, -12.385], [-3.949, 0.12, -12.381], [-3.299, 5.384, -12.331], [-1.336, 2.709, -12.303], [-7.687, 2.68, -10.315], [-3.189, 0.016, -10.319], [-3.135, 5.383, -10.231], [-6.266, -0.01, -10.203], [-4.608, 2.704, -10.203], [-4.654, -2.694, -10.186], [-1.523, 2.669, -10.207], [-1.559, -0.862, -9.753], [-4.722, -0.964, -9.663], [-6.124, -3.584, -9.652], [-4.726, 4.485, -9.649], [-3.119, 1.795, -9.648], [-6.151, 1.763, -9.644], [-1.557, 4.492, -9.626], [-1.555, -0.883, -7.855], [-3.093, 1.782, -7.774], [-6.226, -3.604, -7.766], [-6.206, 1.796, -7.765], [-4.664, -0.882, -7.762], [-1.566, 4.476, -7.759], [-4.647, 4.479, -7.752], [-4.66, -2.691, -7.19], [-3.109, -0.006, -7.172], [-0.003, -0.005, -7.171], [-3.114, 5.389, -7.172], [-4.649, 2.692, -7.161], [-6.212, 0.001, -7.159], [-1.55, 2.68, -7.152], [-4.662, -2.692, -5.285], [-6.214, -0.001, -5.271], [-3.1, -0.005, -5.282], [-4.656, 2.686, -5.272], [-0.004, -0.006, -5.282], [-1.555, 2.689, -5.269], [-3.106, 5.389, -5.282], [-6.21, -3.588, -4.679], [-1.556, 4.485, -4.676], [-4.659, -0.902, -4.681], [-6.212, 1.792, -4.676], [-1.552, -0.896, -4.67], [-3.106, 1.789, -4.674], [-4.661, 4.485, -4.683], [-6.212, -3.586, -2.781], [-1.553, 4.483, -2.781], [-4.659, -0.897, -2.781], [-6.212, 1.793, -2.781], [-1.553, -0.897, -2.781], [-3.106, 1.793, -2.781], [-4.659, 4.483, -2.781], [-4.659, -2.69, -2.193], [-6.212, 0.0, -2.193], [-3.106, 0.0, -2.193], [-4.659, 2.69, -2.193], [0.0, 0.0, -2.193], [-1.553, 2.69, -2.193], [-3.106, 5.38, -2.193], [-4.659, -2.69, -0.294], [-6.212, 0.0, -0.294], [-3.106, 0.0, -0.294], [-4.659, 2.69, -0.294], [0.0, 0.0, -0.294], [-1.553, 2.69, -0.294], [-3.106, 5.38, -0.294], [-6.212, -3.586, 0.294], [-1.553, 4.483, 0.294], [-4.659, -0.897, 0.294], [-6.212, 1.793, 0.294], [-1.553, -0.897, 0.294], [-3.106, 1.793, 0.294], [-4.659, 4.483, 0.294], [-6.212, -3.586, 2.193], [-1.553, 4.483, 2.193], [-4.659, -0.897, 2.193], [-6.212, 1.793, 2.193], [-1.553, -0.897, 2.193], [-3.106, 1.793, 2.193], [-4.659, 4.483, 2.193], [-4.659, -2.69, 2.781], [-6.212, 0.0, 2.781], [-3.106, 0.0, 2.781], [-4.659, 2.69, 2.781], [0.0, 0.0, 2.781], [-1.553, 2.69, 2.781], [-3.106, 5.38, 2.781], [-4.663, -2.691, 4.714], [-6.211, -0.0, 4.682], [-3.107, -0.002, 4.684], [-4.655, 2.688, 4.685], [-0.003, 0.005, 4.713], [-1.55, 2.687, 4.711], [-3.107, 5.382, 4.684], [-6.213, -3.585, 5.279], [-1.554, 4.493, 5.248], [-4.659, -0.885, 5.257], [-6.204, 1.789, 5.247], [-1.565, -0.899, 5.257], [-3.112, 1.783, 5.258], [-4.65, 4.477, 5.25], [-6.198, 1.782, 7.153], [-1.557, 4.502, 7.155], [-4.641, 4.472, 7.162], [-3.116, 1.776, 7.176], [-4.655, -0.873, 7.176], [-1.57, -0.9, 7.178], [-6.211, -3.581, 7.284], [-4.598, -2.653, 7.687], [-7.754, 2.627, 7.69], [-1.611, 2.73, 7.698], [-4.662, 2.681, 7.74], [-3.104, 5.379, 7.746], [-6.221, 0.003, 7.748], [-3.107, -0.003, 7.779], [-4.632, -2.667, 9.627], [-7.726, 2.675, 9.625], [-1.576, 2.7, 9.633], [-4.635, 2.687, 9.655], [-6.259, 0.007, 9.66], [-3.117, 5.384, 9.662], [-3.106, -0.041, 9.754], [-6.207, -3.578, 9.68], [-4.658, 4.48, 10.223], [-1.488, -0.911, 10.254], [-3.097, 1.776, 10.266], [-4.73, -0.903, 10.266], [-6.177, 1.789, 10.302], [-1.587, 4.474, 10.313], [-5.507, 1.719, 12.697], [-2.151, 4.259, 12.729], [-1.988, 6.906, 12.811], [-5.653, -0.968, 12.863], [-4.857, 4.332, 12.872], [-2.804, 1.68, 12.9], [-2.266, 4.286, 16.275], [-5.384, 1.604, 16.276], [-1.496, 0.257, 16.324], [-4.605, -2.435, 16.328], [-4.603, 3.843, 17.64], [-1.497, 6.533, 17.639], [-3.828, -0.19, 17.66], [-0.721, 2.499, 17.665], [-3.817, 6.073, 18.982], [-6.925, 3.386, 18.978], [-3.06, 2.056, 18.995], [-6.161, -0.628, 18.997], [-2.294, 4.324, 21.77], [-5.397, 1.622, 21.742], [-1.469, 0.254, 21.782], [-4.589, -2.476, 21.781], [-4.586, 3.826, 23.158], [-1.487, 6.536, 23.154], [-3.833, -0.189, 23.064], [-0.718, 2.507, 23.113], [-3.861, 6.111, 24.549], [-6.889, 3.381, 24.563], [-3.033, 1.998, 24.39], [-6.14, -0.628, 24.388]]}, "structure_relaxed_in_r2scan": {"lattice_angstrom": [[-1.553, 8.069, 0.0], [-6.212, -5.38, 0.0], [0.126, 3.27, 39.605]], "species": ["Pt", "Pt", "Te", "Te", "Te", "Te", "N", "N", "N", "N", "N", "N", "N", "Al", "Al", "Al", "Al", "Al", "Al", "Al", "N", "N", "N", "N", "N", "N", "N", "Al", "Al", "Al", "Al", "Al", "Al", "Al", "N", "N", "N", "N", "N", "N", "N", "Al", "Al", "Al", "Al", "Al", "Al", "Al", "N", "N", "N", "N", "N", "N", "N", "Al", "Al", "Al", "Al", "Al", "Al", "Al", "N", "N", "N", "N", "N", "N", "N", "Al", "Al", "Al", "Al", "Al", "Al", "Al", "N", "N", "N", "N", "N", "N", "N", "Al", "Al", "Al", "Al", "Al", "Al", "Al", "N", "N", "N", "N", "N", "N", "N", "Al", "Al", "Al", "Al", "Al", "Al", "Al", "N", "N", "N", "N", "N", "N", "N", "Al", "Al", "Al", "Al", "Al", "Al", "Al", "N", "N", "N", "N", "N", "N", "N", "Al", "Al", "Al", "Al", "Al", "Al", "Al", "Pt", "Pt", "Te", "Te", "Te", "Te", "Te", "Te", "Te", "Te", "Pt", "Pt", "Pt", "Pt", "Te", "Te", "Te", "Te", "Te", "Te", "Te", "Te", "Pt", "Pt", "Pt", "Pt", "Te", "Te", "Te", "Te"], "cartesian_positions_angstrom": [[-6.653, -0.059, -12.37], [-3.818, 2.727, -12.439], [-7.359, 2.689, -12.358], [-3.9, 0.111, -12.384], [-3.16, 5.264, -12.317], [-1.102, 2.686, -12.301], [-7.742, 2.677, -10.219], [-3.195, 0.015, -10.276], [-3.123, 5.376, -10.218], [-6.248, 0.001, -10.149], [-4.619, 2.708, -10.218], [-4.655, -2.687, -10.091], [-1.494, 2.679, -10.189], [-1.591, -0.87, -9.72], [-4.715, -0.947, -9.633], [-6.132, -3.583, -9.609], [-4.718, 4.471, -9.66], [-3.118, 1.812, -9.681], [-6.152, 1.784, -9.673], [-1.539, 4.493, -9.616], [-1.563, -0.893, -7.808], [-3.088, 1.786, -7.766], [-6.229, -3.606, -7.717], [-6.21, 1.804, -7.753], [-4.663, -0.876, -7.718], [-1.564, 4.479, -7.73], [-4.638, 4.476, -7.733], [-4.653, -2.692, -7.204], [-3.108, 0.002, -7.171], [-0.004, -0.011, -7.167], [-3.115, 5.384, -7.166], [-4.647, 2.688, -7.179], [-6.213, 0.011, -7.167], [-1.555, 2.683, -7.151], [-4.658, -2.692, -5.275], [-6.215, 0.002, -5.261], [-3.099, 0.001, -5.266], [-4.655, 2.684, -5.268], [-0.004, -0.008, -5.262], [-1.557, 2.692, -5.254], [-3.106, 5.388, -5.264], [-6.208, -3.586, -4.693], [-1.554, 4.487, -4.684], [-4.659, -0.901, -4.695], [-6.21, 1.792, -4.686], [-1.554, -0.896, -4.677], [-3.107, 1.792, -4.68], [-4.662, 4.482, -4.694], [-6.212, -3.586, -2.781], [-1.553, 4.483, -2.781], [-4.659, -0.897, -2.781], [-6.212, 1.793, -2.781], [-1.553, -0.897, -2.781], [-3.106, 1.793, -2.781], [-4.659, 4.483, -2.781], [-4.659, -2.69, -2.193], [-6.212, 0.0, -2.193], [-3.106, 0.0, -2.193], [-4.659, 2.69, -2.193], [0.0, 0.0, -2.193], [-1.553, 2.69, -2.193], [-3.106, 5.38, -2.193], [-4.659, -2.69, -0.294], [-6.212, 0.0, -0.294], [-3.106, 0.0, -0.294], [-4.659, 2.69, -0.294], [0.0, 0.0, -0.294], [-1.553, 2.69, -0.294], [-3.106, 5.38, -0.294], [-6.212, -3.586, 0.294], [-1.553, 4.483, 0.294], [-4.659, -0.897, 0.294], [-6.212, 1.793, 0.294], [-1.553, -0.897, 0.294], [-3.106, 1.793, 0.294], [-4.659, 4.483, 0.294], [-6.212, -3.586, 2.193], [-1.553, 4.483, 2.193], [-4.659, -0.897, 2.193], [-6.212, 1.793, 2.193], [-1.553, -0.897, 2.193], [-3.106, 1.793, 2.193], [-4.659, 4.483, 2.193], [-4.659, -2.69, 2.781], [-6.212, 0.0, 2.781], [-3.106, 0.0, 2.781], [-4.659, 2.69, 2.781], [0.0, 0.0, 2.781], [-1.553, 2.69, 2.781], [-3.106, 5.38, 2.781], [-4.661, -2.689, 4.697], [-6.211, -0.0, 4.68], [-3.107, -0.002, 4.683], [-4.655, 2.688, 4.683], [-0.002, 0.003, 4.696], [-1.554, 2.688, 4.695], [-3.107, 5.384, 4.681], [-6.213, -3.584, 5.276], [-1.554, 4.489, 5.258], [-4.659, -0.888, 5.269], [-6.208, 1.791, 5.258], [-1.559, -0.896, 5.27], [-3.108, 1.785, 5.268], [-4.653, 4.48, 5.259], [-6.206, 1.787, 7.154], [-1.56, 4.492, 7.153], [-4.65, 4.477, 7.16], [-3.109, 1.777, 7.176], [-4.659, -0.881, 7.177], [-1.56, -0.894, 7.18], [-6.212, -3.581, 7.214], [-4.626, -2.67, 7.719], [-7.752, 2.66, 7.73], [-1.585, 2.714, 7.729], [-4.66, 2.681, 7.756], [-3.105, 5.379, 7.763], [-6.227, 0.004, 7.77], [-3.108, -0.008, 7.802], [-4.643, -2.677, 9.634], [-7.726, 2.695, 9.646], [-1.568, 2.699, 9.64], [-4.634, 2.681, 9.645], [-6.258, 0.009, 9.658], [-3.118, 5.382, 9.655], [-3.109, -0.047, 9.746], [-6.21, -3.571, 9.892], [-4.655, 4.471, 10.244], [-1.49, -0.915, 10.286], [-3.099, 1.775, 10.29], [-4.734, -0.901, 10.294], [-6.167, 1.783, 10.348], [-1.589, 4.482, 10.357], [-5.507, 1.695, 12.715], [-2.127, 4.234, 12.743], [-1.983, 6.878, 12.792], [-5.61, -1.018, 12.844], [-4.842, 4.335, 12.874], [-2.78, 1.646, 12.894], [-2.256, 4.268, 16.265], [-5.373, 1.584, 16.265], [-1.526, 0.231, 16.338], [-4.62, -2.47, 16.338], [-4.597, 3.818, 17.633], [-1.483, 6.506, 17.626], [-3.84, -0.215, 17.663], [-0.73, 2.47, 17.663], [-3.799, 6.034, 18.976], [-6.921, 3.354, 18.97], [-3.057, 2.042, 18.986], [-6.166, -0.658, 18.981], [-2.311, 4.396, 21.606], [-5.421, 1.666, 21.642], [-1.452, 0.293, 21.702], [-4.578, -2.44, 21.682], [-4.555, 3.85, 23.01], [-1.489, 6.575, 23.048], [-3.82, -0.159, 22.954], [-0.724, 2.554, 22.949], [-3.826, 6.125, 24.408], [-6.824, 3.409, 24.494], [-3.004, 2.056, 24.255], [-6.135, -0.617, 24.269]]}}], "run_times": ["structure search with the learned potential PET-MAD, 2 runs (162 to 180 atoms): 779 to 880 s each on 16 vCPUs (AMD EPYC).", "r²SCAN relaxation in our DFT code (162 atoms): 454 s on 16 vCPUs (Intel Xeon).", "r²SCAN single point in our DFT code (162 atoms): 488 s on 16 vCPUs (Intel Xeon)."]}